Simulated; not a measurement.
{"formula": "Rb3BeF5", "space_group": "I4/mcm", "property": "electric field gradients and quadrupole couplings", "method": {"name": "r²SCAN", "program": "dft", "known_error": "In our tests on 74 crystals, 83 quadrupole couplings of various elements lay typically 10% from the measured ones, and within 25% four times in five, though small ones can be far off."}, "notes": ["The gradients are for atoms at rest. Vzz is the tensor's principal value of largest size. A coupling is the size of eQVzz/h, for the isotope's tabulated quadrupole moment Q (Stone, IAEA, INDC(NDS)-0833, 2021). A site's number counts its element's sites in the structure's order.", "The remaining notes are on the crystal's structure and ground state.", "The gap of a halide in r²SCAN is typically 25 to 35% too narrow, by our tests."], "values": {"sites": {"Rb1": {"Vzz_1e21_V_per_m2": -4.26, "asymmetry": 0.0, "Vzz_axis": "along c (towards a neighbouring F)", "isotope": "87Rb", "quadrupole_coupling_size_MHz": 13.7, "highest_NQR_line_MHz": 6.87}, "Rb2": {"Vzz_1e21_V_per_m2": -4.57, "asymmetry": 0.32, "Vzz_axis": "at right angles to c", "isotope": "87Rb", "quadrupole_coupling_size_MHz": 14.8, "highest_NQR_line_MHz": 7.51}, "Be": {"Vzz_1e21_V_per_m2": -0.016, "asymmetry": 0.0, "isotope": "9Be", "quadrupole_coupling_size_MHz": 0.021, "highest_NQR_line_MHz": 0.01}, "F1": {"Vzz_1e21_V_per_m2": 0.34, "asymmetry": 0.0}, "F2": {"Vzz_1e21_V_per_m2": 4.96, "asymmetry": 0.09}}}, "structure": {"cell": {"a": 7.455, "c": 11.179}, "sites": [["Rb", "4a", 0, 0, 0.25], ["Rb", "8h", 0.1794, 0.6794, 0], ["Be", "4b", 0, 0.5, 0.25], ["F", "4c", 0, 0, 0], ["F", "16l", 0.1196, 0.6196, 0.3316]], "relaxed_in": "r²SCAN", "starting_structure": "a calculated one from the Alexandria database"}, "ground_state": {"method": "r²SCAN", "program": "dft", "energy_above_hull_meV_per_atom": 0, "magnetic_order": "none"}, "run_times": {"this_property": ["r²SCAN single point with electric field gradients (18 atoms, 5×5×5 k-mesh): 22 s on 4 vCPUs (Intel Xeon)."]}}